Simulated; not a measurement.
{"formula": "TiRhSb", "space_group": "F-43m", "property": "Seebeck coefficient against doping and temperature", "of": {"carriers": "electrons"}, "method": {"name": "Boltzmann equation at a constant relaxation time, on r²SCAN's bands with spin–orbit coupling", "program": "The DFT code and BoltzTraP2 26.3.1", "known_error": "In our tests on 18 doped crystals with gaps under 1 eV in r²SCAN, it missed 76 measured coefficients by 24 μV/K in the median, and nine in ten by under 100."}, "notes": ["BoltzTraP2 interpolated the bands from 122 k-points that symmetry leaves distinct, and misses further points near the edges by about 2 meV.", "Each mass is that of one parabolic band with as many electrons and the same conductivity or Seebeck coefficient. Those are of the electrons alone, and count the undoped crystal's own among them.", "While one sign of carrier conducts, the coefficient depends on how the relaxation time changes with energy, and not on its length. The second set of values has scattering in proportion to the density of states, which in doped crystals missed measurements by more, nearly always falling short, and sometimes had the wrong sign.", "Doping only moves the Fermi level in the static crystal's bands, which is crude at 10²¹ per cm³. Phonon drag and polarons are left out, and whether the crystal can be so doped or so heated isn't calculated."], "caution": "Some of these results are doubtful; see the notes after them.", "structure": {"cell": {"a": 6.105}, "sites": [["Ti", "4a", 0, 0, 0], ["Rh", "4c", 0.25, 0.25, 0.25], ["Sb", "4b", 0.5, 0.5, 0.5]], "relaxed_in": "r²SCAN", "starting_structure": "a calculated one from the Materials Cloud three-dimensional crystals database, as copied in the data set Massive Atomic Diversity"}, "values": {"net_doping_per_cm3": [1e+18, 1e+19, 1e+20, 1e+21], "seebeck_coefficient_microvolt_per_K": {"300 K": [-548, -351, -168, -56], "600 K": [-661, -466, -275, -138], "900 K": [-146, -530, -375, -211]}, "seebeck_coefficient_with_scattering_by_density_of_states_microvolt_per_K": {"300 K": [-491, -295, -120, 17], "600 K": [-584, -388, -195, -27], "900 K": [-228, -437, -264, -83]}, "conductivity_over_relaxation_time_1e18_per_ohm_m_s": {"300 K": [0.039, 0.39, 3.7, 26], "600 K": [0.03, 0.3, 2.9, 21], "900 K": [0.067, 0.21, 1.9, 16]}, "undoped_seebeck_coefficient_microvolt_per_K": {"600 K": -88, "900 K": 57}, "undoped_seebeck_coefficient_with_scattering_by_density_of_states_microvolt_per_K": {"600 K": -282, "900 K": -70}, "undoped_conductivity_over_relaxation_time_1e18_per_ohm_m_s": {"600 K": 0.0018, "900 K": 0.065}, "undoped_carriers_of_each_sign_per_cm3": {"600 K": 3.4e+16, "900 K": 1.5e+18}, "fermi_level_above_the_conduction_band_bottom_eV": {"300 K": [-0.1, -0.04, 0.04, 0.19], "600 K": [-0.27, -0.15, -0.02, 0.14], "900 K": [-0.43, -0.3, -0.12, 0.07]}, "conductivity_mass_in_electron_masses": {"300 K": [0.72, 0.73, 0.75, 1.1], "600 K": [0.93, 0.94, 0.98, 1.4], "900 K": [1.4, 1.4, 1.5, 1.8]}, "seebeck_mass_in_electron_masses": {"300 K": [1.5, 1.5, 1.6, 1.9], "600 K": [1.9, 1.9, 1.9, 2.7], "900 K": [2.8, 2.8, 2.9, 3.5]}, "highest_power_factor_over_relaxation_time_1e10_W_per_m_K2_s": {"300 K": 11, "600 K": 40, "900 K": 70}, "doping_at_that_power_factor_per_cm3": {"300 K": 2e+20, "600 K": 1e+21, "900 K": 1e+21}, "seebeck_coefficient_at_that_power_factor_microvolt_per_K": {"300 K": -137, "600 K": -138, "900 K": -211}, "gap_of_these_bands_eV": 0.9}, "ground_state": {"method": "r²SCAN", "program": "dft", "energy_above_hull_meV_per_atom": 0, "magnetic_order": "none"}, "notes_on_the_results": {"notes": ["The undoped crystal's own electrons and holes change the coefficient by 10 μV/K or more up to 10¹⁹ per cm³ at 900 K, and the second set's often at heavier doping and lower temperature too. Those values hang on the gap, and on giving electrons and holes the same relaxation time.", "The bands have a gap of 0.90 eV, against a gap of 0.94 eV without spin–orbit coupling.", "Within 0.3 eV of their bottom, the conduction bands have minima at X (3 valleys) and at X (3 valleys, 0.24 eV higher). Valleys with a barrier of under 15 meV between them count as one.", "The undoped values hang on the gap, and the coefficient above all on the assumption that electrons and holes have the same relaxation time. At 900 K the two sets disagree even in its sign, so the bands alone don't settle it. At 600 K they hold only for a perfect crystal, since a real one's defects can outnumber so few carriers. At 300 K the gap is too wide for the sums to give them.", "The highest power factor is sought among the dopings of 10¹⁷ to 10²¹ per cm³ that give the coefficient the carriers' own sign, and leave the Fermi level within 0.5 eV of the gap. At 600 and 900 K it is still rising at one of those limits.", "The remaining notes are on the crystal's structure and ground state.", "Without spin–orbit coupling, a narrow gap in r²SCAN of a compound of Sb, Te, Hg or Tl can be too wide as well as too narrow."]}, "run_times": {"this_property": ["r²SCAN+SOC single point with band energies, 3 runs (3 atoms, 7×7×7 k-mesh): from 10 s (bands at 37 k-points) to 17 s (bands at 90 k-points) on 4 vCPUs (AMD EPYC), summing to 40 s.", "BoltzTraP2, band interpolation and Boltzmann transport (3 atoms, 16 bands, 122 irreducible k-points): 20 s on 4 vCPUs (AMD EPYC).", "BoltzTraP2, band interpolation and search for valleys (3 atoms, 16 bands, 122 irreducible k-points): 9 s on 4 vCPUs (AMD EPYC).", "Together these used 4.6 vCPU-minutes."]}}